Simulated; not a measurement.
{"material": "amorphous SiO₂/largely crystalline HfO₂ with an oxide layer of 50% Eu and 50% Lu, at 10.9×10¹⁴ cations/cm²", "family": "thinner and thicker dipole layers between amorphous silica and largely crystalline hafnia", "design": {"dopant": "Eu", "codopant": "Lu", "share": 50, "cations": 12}, "added_cations_1e14_per_cm2": {"Eu": 5.44, "Lu": 5.44}, "method": "Learned potentials made this structure. NEP89 quenched the two films, and PET-MAD relaxed them, and then, with every mass set to 25 u, melted the middle of the stack at 5000 K, held it at 3200 K for 4.5 ps, cooled it to 1400 K in 9 ps and then to 100 K, and relaxed it. r²SCAN in VASP at 420 eV (PAW, Γ point, dipole correction) then relaxed it for up to 12 steps, towards 0.12 eV/Å. Atoms tagged 0 stayed where the potentials put them, and those tagged 2 moved as one body. A threshold shift is the vacuum step of a blank, which is the same stack with a layer of HfO₂, less this stack's. The learned potential is poor for open 4f shells, so it melted Y in place of Eu, and only the DFT relaxation tells the two apart. There Eu is trivalent, with its 4f electrons held in the core, so their levels are left out of the gap. Our DFT code has no PAW file of Eu, Gd or Yb with 4f in the core, so VASP calculated these cells. The undoped ones are our DFT code's. The blank's layer has as many cations as this one. What HSE06 adds to the blank is taken from a blank with eight. No cell was tested for whether bonds still join the silica to the hafnia.", "check_against_measurements": "At this dose the method failed its check. With La, Al and Y, mean shifts from the blank were 0.37 V off, where predicting no shift gives 0.29, though the three came out in the measured order. From the stack with no layer, which wasn't the check's zero, they were 0.20 V off. The measured values were interpolated or scaled from other doses, and the other elements and quantities are unchecked at this one. No measured shift was compared for Eu. No measured shift was compared for Lu.", "limits": "There is no silicon channel, gate metal or fixed charge, and the layer was put at the interface by hand. The potentials have no explicit long-range electrostatics. PET-MAD's energies favour large dipoles more than r²SCAN's do, so it probably exaggerates differences between layers. The slab's free faces can set its gap. The melt's height is fixed by an assumed volume for each oxide, which the added thickness mostly repeats.", "note": "This is one small glass. Its step scatters from glass to glass by 0.6 to 1.2 V, depending on the layer, so only the mean of many is a prediction. A state's shares are of its weight inside VASP's PAW spheres, and another division would give other shares.", "zero_of_the_shifts": "The blank only adds HfO₂ to HfO₂, which should shift nothing, yet its vacuum step lies 0.41 ± 0.05 V from that of the stack with no layer, for an unknown cause. So the zero of these shifts is unsure by about that much, and those from the blank were mostly more negative than the measured ones.", "threshold_shift_of_all_cells_V": {"mean": -0.545, "standard_error": 0.083, "cells": 128, "mean_from_the_stack_with_no_layer": -0.135}, "r2SCAN": {"vacuum_step_hafnia_less_silica_eV": -0.711, "slab_gap_eV": 4.015, "highest_filled_state_shares": {"O": 0.89, "Si": 0.0, "Hf": 0.08, "Eu": 0.01, "Lu": 0.01}, "lowest_empty_state_shares": {"O": 0.19, "Si": 0.0, "Hf": 0.5, "Eu": 0.31, "Lu": 0.01}, "threshold_shift_V": -1.044, "largest_force_left_eV_per_angstrom": 0.192, "dopants": {"Eu": {"effective_coordination_number": 5.22, "oxygen_bond_angstrom": 2.321, "share_of_its_oxygens_on_Si": 0.2, "share_of_its_oxygens_on_Hf": 0.83}, "Lu": {"effective_coordination_number": 5.08, "oxygen_bond_angstrom": 2.201, "share_of_its_oxygens_on_Si": 0.41, "share_of_its_oxygens_on_Hf": 0.66}}, "Si_O_Si_bridges": 40, "oxygens_on_one_Si": 16, "O_O_bonds": 0}, "structure_from_the_learned_potentials": {"cell_angstrom": [10.5, 10.5, 31.0], "elements": "O O O O O O O O O Si O O Si Si O Si Si Si O O O O O O O Si O O O O O Si O O O O O O O O O O Si Si Si O Si O O O Si O O O Si Si O O Si Si Si O Si O Si Si O O Si O Si Si O Hf O O Hf Hf Hf O O Hf Hf O O O O Hf O O O O Hf Hf Hf Hf Hf O O O O Hf Hf O O O Hf O Hf O O O Hf Hf O O Hf O O Hf O Hf O O O Hf Hf O O O O O O Hf O O O O O O O O O O Eu Lu Eu O O O O O O O O Lu Lu Eu O O Eu Lu O O Eu O Lu O O O Lu Eu O O", "tags": "011011101101010001010010001001110010000111001101111111010001000001001111211122121221111211221111112221122222122211212222221212211111221222121111111111111111111111111111111111", "positions_angstrom": [[2.528, 2.356, 8.039], [2.889, 7.743, 11.174], [9.302, 0.604, 10.634], [9.384, 2.866, 5.766], [2.689, 1.479, 12.735], [9.301, 3.08, 11.573], [7.461, 2.392, 21.252], [5.701, 1.542, 8.424], [4.381, 2.053, 10.763], [2.372, 8.558, 9.815], [9.777, 0.232, 6.036], [0.904, 4.535, 17.406], [1.121, 2.605, 8.813], [0.099, 10.443, 14.804], [4.651, 5.591, 5.496], [5.046, 5.304, 8.65], [5.757, 1.38, 6.811], [9.78, 9.634, 10.089], [10.267, 6.33, 7.852], [7.384, 2.263, 15.239], [6.161, 8.542, 8.154], [0.676, 4.146, 8.656], [3.74, 9.36, 9.342], [8.3, 8.687, 6.484], [2.06, 7.514, 8.637], [2.782, 2.344, 6.42], [6.34, 10.487, 14.563], [6.246, 7.569, 5.711], [6.214, 5.723, 7.619], [7.696, 5.132, 12.145], [9.068, 8.475, 10.996], [9.17, 4.716, 11.557], [2.756, 3.814, 5.732], [6.211, 10.37, 6.337], [6.989, 2.163, 10.82], [10.495, 1.789, 7.971], [9.468, 9.701, 8.49], [2.093, 6.323, 6.327], [4.251, 1.66, 6.198], [0.962, 9.309, 10.268], [1.594, 2.248, 10.346], [5.618, 8.123, 10.802], [6.706, 8.83, 6.657], [8.045, 3.649, 6.352], [5.78, 8.943, 14.867], [3.051, 3.94, 11.952], [3.29, 5.213, 6.315], [6.842, 4.818, 14.988], [8.107, 1.118, 12.937], [4.391, 6.537, 9.487], [2.844, 2.39, 11.439], [5.592, 4.263, 9.716], [6.01, 10.406, 10.195], [4.136, 9.113, 14.887], [1.117, 7.121, 7.366], [7.682, 0.845, 14.472], [1.428, 1.684, 5.771], [7.371, 4.934, 5.524], [9.78, 4.975, 8.618], [8.455, 1.697, 11.476], [6.162, 5.963, 6.013], [6.855, 2.518, 6.376], [9.676, 9.382, 6.92], [8.59, 4.231, 7.792], [10.389, 1.69, 6.34], [5.374, 9.102, 9.491], [3.717, 4.89, 7.845], [0.492, 8.458, 6.674], [4.381, 7.024, 11.017], [9.131, 5.292, 10.033], [5.715, 1.483, 10.015], [6.152, 3.365, 15.039], [3.585, 9.104, 25.504], [5.019, 1.725, 17.807], [10.407, 0.537, 21.715], [3.195, 8.078, 20.816], [1.836, 2.703, 25.074], [1.836, 7.952, 25.071], [8.605, 5.716, 15.111], [7.088, 6.663, 25.44], [3.472, 5.473, 21.865], [3.585, 5.288, 23.973], [5.336, 7.951, 25.072], [6.216, 8.098, 13.59], [8.97, 3.693, 16.976], [7.142, 5.469, 21.766], [10.182, 8.148, 21.547], [0.09, 0.038, 23.973], [7.772, 7.939, 20.433], [6.647, 2.817, 18.574], [0.084, 3.854, 25.497], [5.335, 9.418, 23.684], [0.269, 3.114, 16.124], [5.578, 1.152, 21.355], [6.662, 3.988, 20.213], [1.839, 0.98, 21.274], [3.323, 4.061, 20.381], [3.681, 0.333, 21.855], [0.087, 6.664, 25.44], [3.587, 1.414, 25.446], [1.837, 4.167, 23.682], [2.64, 8.093, 15.626], [3.661, 9.252, 19.328], [8.838, 9.422, 23.68], [1.838, 1.441, 23.492], [8.839, 6.693, 23.486], [8.836, 2.701, 25.066], [0.087, 9.105, 25.498], [8.847, 9.61, 21.017], [7.083, 3.852, 25.493], [5.333, 1.439, 23.486], [7.087, 1.412, 25.437], [8.982, 6.475, 21.207], [9.715, 5.24, 18.208], [5.336, 6.69, 23.488], [2.003, 0.092, 19.521], [5.334, 2.702, 25.067], [8.835, 4.17, 23.679], [8.842, 1.442, 23.484], [0.086, 5.287, 23.972], [1.839, 6.689, 23.488], [7.086, 0.036, 23.971], [1.671, 2.859, 20.886], [3.586, 3.855, 25.499], [3.68, 3.063, 18.629], [7.085, 5.287, 23.971], [3.586, 0.037, 23.977], [8.873, 6.49, 16.919], [2.752, 8.824, 17.611], [3.434, 1.004, 16.683], [10.46, 5.138, 21.904], [4.984, 3.005, 21.076], [1.839, 9.416, 23.68], [8.837, 7.954, 25.068], [7.098, 10.341, 21.848], [3.586, 6.662, 25.443], [0.086, 1.413, 25.443], [5.334, 4.168, 23.677], [8.695, 4.465, 19.865], [7.087, 9.103, 25.497], [10.494, 1.675, 17.568], [4.877, 0.506, 19.527], [8.882, 7.139, 13.742], [1.647, 7.09, 14.047], [0.168, 7.861, 12.626], [8.3, 1.642, 17.775], [7.087, 8.897, 18.136], [5.367, 8.259, 19.249], [8.656, 10.34, 19.187], [2.426, 5.494, 19.388], [0.94, 1.335, 15.102], [0.834, 9.401, 15.854], [5.294, 2.97, 13.708], [0.133, 9.844, 13.343], [6.581, 0.441, 17.382], [7.338, 7.332, 12.162], [1.595, 6.7, 21.08], [9.473, 2.954, 21.681], [5.023, 3.136, 16.195], [10.498, 5.446, 12.159], [5.215, 6.913, 21.096], [1.579, 0.265, 17.409], [10.149, 4.498, 14.684], [9.007, 0.277, 15.277], [1.664, 4.959, 13.558], [10.292, 6.527, 19.606], [3.386, 1.921, 14.691], [3.393, 6.423, 16.1], [6.405, 8.349, 16.215], [4.93, 6.066, 12.14], [5.481, 4.058, 11.797], [3.1, 4.751, 17.294], [2.242, 3.636, 15.292], [5.191, 5.247, 19.73]]}, "structure_after_r2SCAN": {"cell_angstrom": [10.5, 10.5, 31.0], "elements": "O O O O O O O O O Si O O Si Si O Si Si Si O O O O O O O Si O O O O O Si O O O O O O O O O O Si Si Si O Si O O O Si O O O Si Si O O Si Si Si O Si O Si Si O O Si O Si Si O Hf O O Hf Hf Hf O O Hf Hf O O O O Hf O O O O Hf Hf Hf Hf Hf O O O O Hf Hf O O O Hf O Hf O O O Hf Hf O O Hf O O Hf O Hf O O O Hf Hf O O O O O O Hf O O O O O O O O O O Eu Lu Eu O O O O O O O O Lu Lu Eu O O Eu Lu O O Eu O Lu O O O Lu Eu O O", "tags": "011011101101010001010010001001110010000111001101111111010001000001001111211122121221111211221111112221122222122211212222221212211111221222121111111111111111111111111111111111", "positions_angstrom": [[2.528, 2.356, 8.039], [2.887, 7.756, 11.158], [9.357, 0.63, 10.602], [9.384, 2.866, 5.766], [2.786, 1.333, 12.672], [9.399, 3.114, 11.452], [7.668, 2.331, 21.074], [5.701, 1.542, 8.424], [4.438, 2.006, 10.738], [2.398, 8.57, 9.795], [9.777, 0.232, 6.036], [1.092, 4.542, 17.31], [1.121, 2.605, 8.813], [0.237, 10.494, 14.732], [4.651, 5.591, 5.496], [5.046, 5.304, 8.65], [5.757, 1.38, 6.811], [9.807, 9.662, 10.068], [10.267, 6.33, 7.852], [7.458, 2.23, 15.232], [6.161, 8.542, 8.154], [0.676, 4.146, 8.656], [3.77, 9.362, 9.337], [8.3, 8.687, 6.484], [2.06, 7.514, 8.637], [2.782, 2.344, 6.42], [6.559, 10.394, 14.404], [6.246, 7.569, 5.711], [6.214, 5.723, 7.619], [7.805, 5.141, 12.16], [9.084, 8.499, 10.937], [9.276, 4.744, 11.544], [2.756, 3.814, 5.732], [6.211, 10.37, 6.337], [7.052, 2.142, 10.795], [10.495, 1.789, 7.971], [9.468, 9.701, 8.49], [2.093, 6.323, 6.327], [4.251, 1.66, 6.198], [0.986, 9.327, 10.241], [1.624, 2.205, 10.33], [5.64, 8.065, 10.793], [6.706, 8.83, 6.657], [8.045, 3.649, 6.352], [5.935, 8.881, 14.704], [3.126, 3.825, 11.943], [3.29, 5.213, 6.315], [7.007, 4.793, 14.934], [8.273, 1.236, 12.934], [4.382, 6.535, 9.481], [2.892, 2.29, 11.409], [5.601, 4.277, 9.725], [6.068, 10.37, 10.189], [4.305, 9.121, 14.786], [1.117, 7.121, 7.366], [7.83, 0.851, 14.438], [1.428, 1.684, 5.771], [7.371, 4.934, 5.524], [9.78, 4.975, 8.618], [8.538, 1.743, 11.439], [6.162, 5.963, 6.013], [6.855, 2.518, 6.376], [9.676, 9.382, 6.92], [8.59, 4.231, 7.792], [10.389, 1.69, 6.34], [5.4, 9.075, 9.507], [3.717, 4.89, 7.845], [0.492, 8.458, 6.674], [4.375, 7.002, 11.022], [9.167, 5.358, 10.031], [5.777, 1.449, 10.013], [6.27, 3.369, 15.005], [3.806, 9.069, 25.357], [5.224, 1.671, 17.705], [10.634, 0.457, 21.583], [3.377, 8.032, 20.636], [2.057, 2.668, 24.927], [2.058, 7.917, 24.924], [8.735, 5.75, 15.01], [7.309, 6.628, 25.293], [3.693, 5.426, 21.731], [3.806, 5.253, 23.826], [5.558, 7.916, 24.925], [6.269, 8.015, 13.41], [9.16, 3.664, 16.906], [7.358, 5.402, 21.63], [10.382, 8.1, 21.396], [0.311, 0.003, 23.826], [7.968, 7.888, 20.324], [6.851, 2.758, 18.438], [0.305, 3.818, 25.35], [5.556, 9.383, 23.537], [0.442, 3.134, 16.038], [5.799, 1.123, 21.22], [6.862, 3.936, 20.07], [2.062, 0.904, 21.168], [3.51, 3.975, 20.298], [3.907, 0.278, 21.72], [0.308, 6.629, 25.293], [3.809, 1.378, 25.299], [2.058, 4.132, 23.535], [2.814, 8.114, 15.53], [3.867, 9.228, 19.194], [9.06, 9.387, 23.533], [2.06, 1.406, 23.345], [9.061, 6.658, 23.339], [9.057, 2.666, 24.92], [0.308, 9.07, 25.351], [9.051, 9.562, 20.888], [7.305, 3.817, 25.346], [5.554, 1.404, 23.339], [7.309, 1.377, 25.29], [9.198, 6.434, 21.066], [9.898, 5.234, 18.085], [5.557, 6.655, 23.342], [2.254, 0.107, 19.382], [5.556, 2.667, 24.92], [9.057, 4.135, 23.532], [9.063, 1.407, 23.337], [0.307, 5.252, 23.825], [2.06, 6.654, 23.342], [7.308, 0.001, 23.824], [1.858, 2.779, 20.79], [3.808, 3.82, 25.353], [3.872, 2.951, 18.578], [7.307, 5.252, 23.825], [3.808, 0.002, 23.83], [9.037, 6.506, 16.817], [2.926, 8.792, 17.498], [3.625, 0.975, 16.554], [10.696, 5.126, 21.764], [5.206, 2.976, 20.966], [2.06, 9.381, 23.533], [9.059, 7.919, 24.921], [7.306, 10.304, 21.712], [3.807, 6.627, 25.297], [0.308, 1.378, 25.297], [5.555, 4.134, 23.53], [8.876, 4.477, 19.727], [7.308, 9.068, 25.35], [10.701, 1.653, 17.451], [5.097, 0.467, 19.412], [8.99, 7.168, 13.648], [1.752, 7.242, 13.992], [0.326, 7.917, 12.517], [8.498, 1.588, 17.644], [7.379, 8.776, 17.938], [5.568, 8.256, 19.053], [8.899, 10.31, 19.072], [2.631, 5.41, 19.306], [1.089, 1.384, 14.964], [1.015, 9.459, 15.75], [5.392, 2.961, 13.686], [0.141, 9.918, 13.263], [6.783, 0.378, 17.265], [7.512, 7.325, 12.066], [1.806, 6.637, 20.944], [9.728, 2.909, 21.515], [5.165, 3.18, 16.185], [10.632, 5.438, 12.122], [5.463, 6.896, 20.943], [1.781, 0.264, 17.32], [10.323, 4.576, 14.65], [9.16, 0.339, 15.284], [1.915, 5.066, 13.575], [10.522, 6.49, 19.473], [3.471, 1.886, 14.592], [3.476, 6.363, 15.82], [6.585, 8.231, 16.013], [4.766, 5.974, 12.147], [5.446, 4.031, 11.785], [3.366, 4.728, 17.205], [2.412, 3.597, 15.231], [5.39, 5.175, 19.556]]}, "run_times": ["melt and quench of 2 cells with the learned potential PET-MAD, 64 runs (174 atoms): 2,977 to 5,186 s each on 4 vCPUs (AMD EPYC, Intel Xeon).", "r²SCAN relaxation in VASP, 128 runs (174 atoms): 2,202 to 7,858 s each on 16 vCPUs (AMD EPYC, Intel Xeon).", "HSE06 single point in VASP, 4 runs (174 atoms): 1,638 to 2,605 s each on 16 vCPUs (AMD EPYC, Intel Xeon)."]}